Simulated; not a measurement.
{"formula": "CaLaSn", "space_group": "I4/mmm", "property": "surface energy and work function", "of": {"face": "(1 0 3)", "terminations": ["Ca, with La at 0.08 Å beneath it as cut", "La, with Sn at 1.43 Å beneath it as cut"]}, "method": {"name": "r²SCAN on a slab", "program": "dft", "known_error": "In our r²SCAN tests, work functions were 0.2 eV too low on average and up to 0.7 (37 faces of 16 crystals), and five elements' mean surface energies within 21% of measurement; compounds' are untested."}, "notes": ["The surface stress is rough: in our test on one face of a metal, it went from 0.8 to 1.9 N/m with the mesh and the thickness.", "The cut breaks 14.8 Ca–La (3.88 Å), 7.4 Ca–Sn (3.38 Å), 7.4 La–Sn (3.45 Å) and 3.7 Ca–Ca (3.39 Å) bonds per nm², for the two new faces together.", "The slab's two sides differ, so its energy and stress are their means, and any pair of numbers is in the order of the terminations.", "The slab is bare and stoichiometric. A learned potential (PET-OMat) chose its cut and starting positions, from which r²SCAN relaxed it, with its middle held. A reconstruction may have been missed, and no other thickness was tried.", "The values leave out spin–orbit coupling."], "structure": {"cell": {"a": 4.79, "c": 17.477}, "sites": [["Ca", "4c", 0, 0.5, 0], ["La", "4e", 0, 0, 0.1743], ["Sn", "4e", 0, 0, 0.3637]], "relaxed_in": "r²SCAN", "starting_structure": "a guess, made by putting other elements into another crystal's structure, and relaxing or resizing it with learned potentials", "slab": {"atoms": 24, "thickness_A": 14.8, "surface_cell": {"a": 4.79, "b": 11.56, "gamma": 102.0}}}, "values": {"mean_surface_energy_J_per_m2": 0.99, "work_function_eV": [2.43, 2.31], "mean_tensile_surface_stress_averaged_over_directions_N_per_m": 0.4, "outer_atoms_move_out_from_slab_middle_A": [{"Ca": 0.15}, {"La": -0.51}]}, "ground_state": {"method": "r²SCAN", "program": "dft", "energy_above_hull_meV_per_atom": 0, "magnetic_order": "none"}, "notes_on_the_results": {"notes": ["Another cut of this face gives 0.98 J/m²."]}, "run_times": {"this_property": ["The learned potential PET-OMat, first guess at the structure, which DFT may not use (6 atoms): 9 s on 4 vCPUs (AMD EPYC).", "The learned potential PET-OMat, screening and relaxations of candidate slabs, 3 runs (at most 112 atoms): from 26 s (1 face) to 4.0 min (12 faces) on 16 vCPUs, summing to 5.1 min.", "r²SCAN relaxation in a fixed cell, 5 runs (cell with vacuum): from 12 s (12 atoms, 64 k-points, 4 steps) to 2.0 min (48 atoms, 16 k-points, 6 steps) on 16 vCPUs (AMD EPYC), summing to 6.3 min.", "r²SCAN single point, 4 runs: from 44 s (12 atoms, 144 k-points, cell with vacuum) to 2.5 min (6 atoms, 1,080 k-points) on 4 vCPUs (Intel Xeon), summing to 7.1 min.", "r²SCAN single point, 6 runs: from 27 s (12 atoms, 540 k-points) to 1.7 min (48 atoms, 36 k-points, cell with vacuum) on 16 vCPUs, summing to 7.1 min.", "Together these used 5.4 vCPU-hours.", "These runs were for 5 cuts of its faces together."]}}